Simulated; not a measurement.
{"material": "amorphous Tb₀.₆Si₀.₄O₁.₇ on 4H-SiC", "family": "amorphous insulators on GaN and silicon carbide", "design": {"channel": "4H-SiC", "host": "Tb", "guest": "Si", "share": 0.4, "nitrogen": 0}, "what": "one cell of amorphous Tb₀.₆Si₀.₄O₁.₇", "formula": "Tb24O68Si16", "method": "Quenched from the melt with the learned potential PET-MAD, which also gave the vibrations, and relaxed with its cell in r²SCAN (our DFT code). The gap with vibrations is from one snapshot, so its difference from the gap at rest is noisy. A gap is at Γ. It passes over one filled level for every 20 anions, and up to as many empty ones that are spread over fewer than ten atoms. The optical permittivity is from r²SCAN in VASP.", "check_against_measurements": {"summary": "Barriers for holes were compared with 18 photoemission values from three groups, mostly of simple oxides on GaN. A change of insulator within one group's values was 0.63 eV off, against 1.03 eV for predicting no change, but among the metal oxides alone it was hardly better than predicting no change. Barriers for electrons failed the same check (1.6 eV off, no better than no change), and oxynitrides, the interface's own dipole and the other properties are unchecked.", "properties": {"barrier for holes": {"bar": "missed, with an error in a change of 0.63 eV, where 0.5 was allowed and predicting no change gives 1.03", "least_change_taken_as_resolved": "0.65 eV"}}, "failed": {"barrier for electrons": "an error in a change of 1.63 eV, against a bar of 0.50 and 1.60 for predicting no change"}}, "known_limit": "Against 12 measured cases on GaN and SiC, ten of this method's conduction edges were within about 0.8 eV, as often high as low. MgO's was about 3 eV too low, and that of an oxide of Al and Ti 1.5 eV too high. So a change in the barrier for electrons between insulators was no better than predicting none. Where our DFT code holds a lanthanide's 4f shell in the core, it uses pslibrary's PAW files with an added f projector. That projector was set by agreement with VASP, so a repeat in VASP isn't wholly independent.", "caveats": ["The learned potential treated Tb as Y. DFT has Tb with its 4f shell in the core, so the edges leave out any 4f levels.", "By our own rule, a cell is partly crystallised if its cations' strongest Bragg peak is over half a perfect crystal's. Glassy ones have 0.15 to 0.4 of it, and some lie between.", "The hybrid's gaps of these glasses can miss those of real films by about 2 eV either way. Silica's is 9.9 eV against a measured 8.9 (Afanas'ev and Stesmans, 2000), and MgO's barriers on GaN are 2.3 eV for holes and 0.1 for electrons, against a measured 1.2 and 2.8 (Supardan and colleagues, 2019)."], "quench_ps": 13.8, "partly_crystallised": false, "density_g_cm3": 5.786, "optical_permittivity_zz": 3.09, "gap_ev": {"r2scan": 4.656, "hse06": 5.689, "dielectric_dependent_pbe0": 7.117, "dielectric_dependent_pbe0_with_vibrations": 6.846}, "cations": {"Si": {"anions_around": 4.0, "median_bond_angstrom": 1.63}, "Tb": {"anions_around": 6.417, "median_bond_angstrom": 2.321}}, "largest_force_left_ev_angstrom": 0.029, "structure_from_learned_potential": {"lattice_angstrom": [[11.52, 0.0, 0.0], [0.0, 11.52, 0.0], [0.0, 0.0, 11.52]], "sites_fractional": [["Tb", 0.5084, 0.9891, 0.1225], ["Si", 0.7456, 0.8305, 0.287], ["Tb", 0.8034, 0.9223, 0.0637], ["O", 0.3319, 0.1264, 0.0287], ["Si", 0.9787, 0.1896, 0.4286], ["O", 0.3056, 0.6835, 0.9957], ["Si", 0.4205, 0.5928, 0.0062], ["Tb", 0.8941, 0.597, 0.2291], ["O", 0.373, 0.8075, 0.6362], ["O", 0.1997, 0.6375, 0.4407], ["O", 0.4913, 0.2496, 0.8898], ["Tb", 0.8448, 0.1996, 0.6378], ["O", 0.3179, 0.4896, 0.7303], ["O", 0.2084, 0.9616, 0.5481], ["O", 0.0565, 0.2323, 0.5409], ["O", 0.0616, 0.8435, 0.3696], ["Tb", 0.5612, 0.5936, 0.2939], ["O", 0.7338, 0.0077, 0.8819], ["Si", 0.5794, 0.0257, 0.5772], ["Tb", 0.1264, 0.4859, 0.0766], ["Si", 0.6975, 0.4092, 0.707], ["Si", 0.68, 0.4119, 0.1453], ["O", 0.9958, 0.0491, 0.4317], ["O", 0.1826, 0.4748, 0.2686], ["Tb", 0.7445, 0.6127, 0.522], ["O", 0.6531, 0.8244, 0.9842], ["O", 0.2999, 0.2701, 0.1962], ["Si", 0.0045, 0.2757, 0.8776], ["Tb", 0.2163, 0.6427, 0.7762], ["O", 0.1544, 0.7778, 0.6685], ["O", 0.4933, 0.0625, 0.6782], ["O", 0.2596, 0.4005, 0.5122], ["O", 0.3864, 0.8317, 0.4051], ["O", 0.8612, 0.656, 0.9424], ["O", 0.7958, 0.4398, 0.6123], ["Tb", 0.2184, 0.303, 0.3651], ["O", 0.6323, 0.4783, 0.43], ["Tb", 0.0739, 0.0246, 0.0154], ["O", 0.3117, 0.1201, 0.4023], ["Tb", 0.6951, 0.2069, 0.9222], ["Tb", 0.8164, 0.9042, 0.6901], ["O", 0.8857, 0.2655, 0.955], ["O", 0.2456, 0.9623, 0.7681], ["O", 0.5642, 0.4396, 0.6689], ["O", 0.3868, 0.5445, 0.347], ["Tb", 0.4716, 0.2701, 0.0929], ["Tb", 0.3828, 0.1034, 0.8215], ["O", 0.3516, 0.873, 0.1475], ["O", 0.032, 0.6594, 0.1064], ["O", 0.5657, 0.8901, 0.5356], ["O", 0.6129, 0.1317, 0.067], ["Tb", 0.9347, 0.2539, 0.1494], ["O", 0.9796, 0.8526, 0.9792], ["O", 0.827, 0.9186, 0.3613], ["O", 0.7281, 0.4848, 0.8213], ["O", 0.7161, 0.5458, 0.1685], ["O", 0.4868, 0.1369, 0.2529], ["O", 0.0721, 0.6426, 0.8924], ["O", 0.9348, 0.0493, 0.6966], ["O", 0.5082, 0.6023, 0.8995], ["O", 0.0375, 0.2444, 0.3157], ["Si", 0.2361, 0.1658, 0.1274], ["O", 0.375, 0.4609, 0.013], ["O", 0.0783, 0.3956, 0.9073], ["Si", 0.4445, 0.1603, 0.3858], ["Tb", 0.461, 0.4196, 0.8301], ["Tb", 0.1191, 0.0901, 0.6766], ["O", 0.8153, 0.6806, 0.696], ["O", 0.4983, 0.9721, 0.9168], ["O", 0.9035, 0.6075, 0.421], ["O", 0.6576, 0.9109, 0.2125], ["O", 0.9678, 0.316, 0.7442], ["O", 0.5563, 0.1082, 0.4607], ["Si", 0.9533, 0.9144, 0.4236], ["Tb", 0.9264, 0.528, 0.7864], ["Tb", 0.0458, 0.6886, 0.523], ["Tb", 0.4336, 0.4737, 0.5238], ["O", 0.0661, 0.1473, 0.8681], ["O", 0.4597, 0.659, 0.1288], ["O", 0.7633, 0.3204, 0.2159], ["O", 0.9187, 0.0636, 0.0991], ["O", 0.1891, 0.0459, 0.1881], ["O", 0.7015, 0.2714, 0.7372], ["O", 0.5585, 0.3979, 0.2207], ["O", 0.9279, 0.8493, 0.5463], ["O", 0.2524, 0.2174, 0.7259], ["Si", 0.9858, 0.7102, 0.9835], ["Si", 0.2527, 0.583, 0.3264], ["Si", 0.6207, 0.9174, 0.8797], ["Tb", 0.6899, 0.6718, 0.8595], ["O", 0.6418, 0.8376, 0.7657], ["O", 0.0762, 0.5526, 0.6721], ["O", 0.9685, 0.4397, 0.1465], ["O", 0.1155, 0.2203, 0.0765], ["O", 0.7164, 0.0438, 0.6081], ["O", 0.5148, 0.6649, 0.519], ["Si", 0.4599, 0.7959, 0.5191], ["Si", 0.3346, 0.7397, 0.1298], ["O", 0.6906, 0.7233, 0.3586], ["O", 0.8419, 0.2236, 0.4447], ["Si", 0.2518, 0.8795, 0.6525], ["Tb", 0.2373, 0.9371, 0.3539], ["Tb", 0.6571, 0.3013, 0.3776], ["Tb", 0.1654, 0.3737, 0.667], ["O", 0.6427, 0.372, 0.0178], ["O", 0.4598, 0.298, 0.4196], ["O", 0.8332, 0.7777, 0.1879], ["O", 0.2481, 0.6832, 0.2218]]}, "structure_after_r2scan": {"lattice_angstrom": [[11.234, 0.182, -0.338], [0.182, 11.14, 0.254], [-0.338, 0.254, 12.293]], "sites_fractional": [["Tb", 0.4949, 0.9939, 0.1114], ["Si", 0.7474, 0.8261, 0.2838], ["Tb", 0.8173, 0.9044, 0.0702], ["O", 0.3417, 0.1381, 0.0559], ["Si", 0.9716, 0.1959, 0.4473], ["O", 0.273, 0.6661, 0.9897], ["Si", 0.4089, 0.5964, 0.0003], ["Tb", 0.9352, 0.5786, 0.2398], ["O", 0.3926, 0.8135, 0.6217], ["O", 0.2158, 0.6859, 0.4199], ["O", 0.4939, 0.2529, 0.8921], ["Tb", 0.8465, 0.2018, 0.6444], ["O", 0.3022, 0.4897, 0.7423], ["O", 0.2115, 0.9785, 0.5526], ["O", 0.0484, 0.2345, 0.5571], ["O", 0.0477, 0.8586, 0.3858], ["Tb", 0.5704, 0.5993, 0.2759], ["O", 0.739, 0.0146, 0.9102], ["Si", 0.5819, 0.0357, 0.569], ["Tb", 0.1394, 0.439, 0.0828], ["Si", 0.6769, 0.3953, 0.705], ["Si", 0.6961, 0.4107, 0.152], ["O", 0.9616, 0.0513, 0.4694], ["O", 0.1636, 0.5142, 0.2773], ["Tb", 0.7525, 0.61, 0.5164], ["O", 0.665, 0.8092, 0.9797], ["O", 0.2821, 0.2993, 0.1947], ["Si", 0.0128, 0.262, 0.8899], ["Tb", 0.2079, 0.648, 0.7844], ["O", 0.1709, 0.7755, 0.6514], ["O", 0.4886, 0.0728, 0.6546], ["O", 0.2534, 0.4213, 0.5085], ["O", 0.4067, 0.8542, 0.4068], ["O", 0.8512, 0.6325, 0.9364], ["O", 0.784, 0.4339, 0.63], ["Tb", 0.2154, 0.3235, 0.3651], ["O", 0.6327, 0.4789, 0.4218], ["Tb", 0.1046, 0.0003, 0.0298], ["O", 0.306, 0.1306, 0.3964], ["Tb", 0.6997, 0.2126, 0.9319], ["Tb", 0.808, 0.8908, 0.6794], ["O", 0.8958, 0.2505, 0.964], ["O", 0.2678, 0.9493, 0.7592], ["O", 0.5406, 0.4088, 0.6536], ["O", 0.3888, 0.5661, 0.33], ["Tb", 0.477, 0.2819, 0.0906], ["Tb", 0.4018, 0.1062, 0.7999], ["O", 0.3031, 0.8874, 0.0634], ["O", 0.0395, 0.6236, 0.0837], ["O", 0.5903, 0.8913, 0.5444], ["O", 0.6117, 0.1332, 0.0731], ["Tb", 0.9388, 0.2224, 0.1618], ["O", 0.9785, 0.8348, 0.9863], ["O", 0.8108, 0.9329, 0.3512], ["O", 0.6748, 0.4752, 0.8125], ["O", 0.7426, 0.5409, 0.1838], ["O", 0.4835, 0.1456, 0.2524], ["O", 0.0496, 0.6525, 0.8674], ["O", 0.933, 0.0313, 0.709], ["O", 0.483, 0.6215, 0.8953], ["O", 0.0375, 0.2288, 0.338], ["Si", 0.2437, 0.171, 0.1438], ["O", 0.3839, 0.4562, 0.0111], ["O", 0.0766, 0.3902, 0.9169], ["Si", 0.4391, 0.1672, 0.3734], ["Tb", 0.4666, 0.4311, 0.8256], ["Tb", 0.1167, 0.0827, 0.6971], ["O", 0.7972, 0.6737, 0.6995], ["O", 0.5033, 0.9772, 0.9209], ["O", 0.9187, 0.5886, 0.4246], ["O", 0.6504, 0.8894, 0.1956], ["O", 0.974, 0.3012, 0.7594], ["O", 0.5557, 0.1147, 0.4525], ["Si", 0.93, 0.918, 0.4321], ["Tb", 0.9213, 0.5215, 0.782], ["Tb", 0.0585, 0.6853, 0.5148], ["Tb", 0.441, 0.4819, 0.5022], ["O", 0.0827, 0.1292, 0.885], ["O", 0.4441, 0.6745, 0.1105], ["O", 0.7684, 0.3002, 0.2215], ["O", 0.9475, 0.0332, 0.1142], ["O", 0.2113, 0.0463, 0.2074], ["O", 0.7044, 0.2571, 0.7485], ["O", 0.5676, 0.4076, 0.2141], ["O", 0.8995, 0.8263, 0.5342], ["O", 0.2496, 0.2165, 0.7322], ["Si", 0.9796, 0.6889, 0.9735], ["Si", 0.2529, 0.6198, 0.3139], ["Si", 0.6311, 0.9215, 0.8923], ["Tb", 0.6779, 0.6714, 0.851], ["O", 0.6445, 0.8596, 0.7763], ["O", 0.0641, 0.556, 0.6712], ["O", 0.9843, 0.4084, 0.1641], ["O", 0.1165, 0.2131, 0.0814], ["O", 0.719, 0.0582, 0.6048], ["O", 0.5313, 0.665, 0.5225], ["Si", 0.4784, 0.8024, 0.5172], ["Si", 0.3068, 0.7503, 0.098], ["O", 0.6911, 0.7243, 0.3604], ["O", 0.8358, 0.249, 0.456], ["Si", 0.2678, 0.8817, 0.6436], ["Tb", 0.2304, 0.9413, 0.3744], ["Tb", 0.6571, 0.2956, 0.3686], ["Tb", 0.1656, 0.3782, 0.6574], ["O", 0.6569, 0.3803, 0.0295], ["O", 0.4451, 0.3108, 0.3993], ["O", 0.8509, 0.768, 0.2112], ["O", 0.2461, 0.7237, 0.2111]]}, "run_times": ["r²SCAN and HSE06 on the channel's crystal in our DFT code (8 atoms): 8 s on 16 vCPUs (Intel Xeon).", "melt, quench and vibrations of the glass with PET-MAD, 6 runs (108 atoms): 1,714 to 2,424 s each on 4 vCPUs (AMD EPYC).", "r²SCAN relaxation of the glass in our DFT code, 6 runs (108 atoms): 284 to 584 s each on 16 vCPUs (Intel Xeon).", "levels of the glass in our DFT code, once with HSE06 and twice with dielectric-dependent PBE0, 6 runs (108 atoms): 328 to 396 s each on 16 vCPUs (Intel Xeon).", "melt and quench of the insulator on the channel with PET-MAD, 10 runs (280 atoms): 717 to 1,621 s each on 16 vCPUs (AMD EPYC, Intel Xeon).", "r²SCAN relaxation of the stack in our DFT code, 10 runs (376 atoms): 238 to 366 s each on 16 vCPUs (Intel Xeon)."]}